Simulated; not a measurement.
{"property": "capture of carriers at a defect's level", "host": "Hf₀.₅Zr₀.₅O₂ in hafnia's polar orthorhombic form, with Hf and Zr in alternate (001) planes", "formula": "HfZrO4", "space_group": "Pc", "defect": "F on a site of O next to Ti on a site of Hf", "symbol": "F_O–Ti_Hf", "level": "(+2/+1)", "lies_on": "site 1 of O's 4 kinds (1 Hf and 2 Zr at a mean 2.11 Å in the crystal)", "series": ["Capture at the levels of F_O–Ti_Hf in Hf₀.₅Zr₀.₅O₂ in hafnia's polar orthorhombic form, with Hf and Zr in alternate (001) planes", "Capture at the (+2/+1) level of F_O in Hf₀.₅Zr₀.₅O₂ in hafnia's polar orthorhombic form, with Hf and Zr in alternate (001) planes, alone and with a neighbouring defect", "Capture at the (+2/+1) level of Ti_Hf in Hf₀.₅Zr₀.₅O₂ in hafnia's polar orthorhombic form, with Hf and Zr in alternate (001) planes, alone and with a neighbouring defect"], "method": "Every value is calculated by DFT, and not measured, in our plane-wave PAW DFT code. Each is under its method's name: the screened hybrid HSE06; DD-r²SCAN, which is r²SCAN with a share of 1/ε∞ = 0.205 of unscreened exact exchange; the middle-range hybrid HISS; or plain r²SCAN, whose gap is too narrow. The cell has 144 sites, on r²SCAN's lattice, with one mean-value k-point and smooth cutoffs centred on 510 eV (HSE06 and HISS) and 570 eV (DD-r²SCAN and r²SCAN). Each charge's start came from a search of many sites, shapes and spins in r²SCAN and HSE06, on an earlier build. HSE06 relaxed those starts. To find two states that a downhill path joins, one charge's structure is then given the other charge and relaxed. Each method relaxed both states at those spins, and followed each along the line through the minima, with closed shells kept unpolarised. Lower electronic states were searched for at both minima's structures, and not at the other points. The points take a looser SCF tolerance than the default, which moved a test's energy by under 0.2 meV. Where the carrier leaves its orbital on the defect, the difference of the two curves is extended as a straight line. Levels have Kumagai and Oba's correction (Phys. Rev. B 89, 195205), and count from that method's own band edges. The ions beyond the cell are added, as a second vibration that a point charge displaces, to the relaxation energies, Huang–Rhys factors, light, barriers and cross-sections. Cross-sections follow Alkauskas, Yan and Van de Walle (Phys. Rev. B 90, 075202), on each method's anharmonic curves. All take HSE06's electron–phonon coupling with the bands within 26 meV of the edge, uncorrected for the cell's charge, and a point charge's Sommerfeld factor at HSE06's harmonic mean mass. That analysis is by our own code. There is no spin–orbit coupling, dispersion term, vibrational entropy or narrowing of the gap by vibrations.", "lab_check": {"result": "This kind missed most of the marks that were set before it was compared with measurements. Only its levels passed. The figures are HSE06's, mostly for Si, Ge and GaN, and no gate oxide or silicon nitride was checked.", "levels": "Passed in HSE06 and DD-r²SCAN, and missed in the other two. 55 of 57 were found, and missed by 0.13 eV on average (10% of the gap), and by up to 0.67. DD-r²SCAN's missed by 0.13, HISS's by 0.18 and r²SCAN's by 0.28. Differences within a host missed by 0.14 eV, which is 90% of their mean size, though those over 0.2 eV had the right sign in 93% of pairs. The only three in oxides (Ga₂O₃ and ZnO) were all about 0.4 eV too shallow (34 to 71% of their depth). HSE06's gaps of GaN and AlN are 8% too narrow, and the other hybrids' 5 to 16% too wide. Oxides' gaps may be further off.", "relaxation_energies": "Missed. 20 were too large by 0.17 eV on average (53% of the measured mean), as an offset and not a factor, and the other hybrids' were larger still. In GaN about 0.07 eV of that comes from how the measured ones are defined. Changes within a host were good to 28%, and those over 0.1 eV had the right sign in 96% of pairs. Ten phonon energies were 37% too low, largely as they leave out the ions beyond the cell.", "light": "Missed. All 16 energies were too low, by 0.45 eV on average (17%; DD-r²SCAN's missed by 12% and HISS's by 11%) and by up to 1.3 in ZnO, though changes over 0.2 eV within a host all had the right sign. Ten widths in GaN were within 11% on average, but their order was unreliable.", "cross_sections": "Missed badly. 30 of 44 got a value. The 16 that release under three times their relaxation energy were off by a median factor of 10, and by up to 10⁵. The other 14 were off by a median factor of about 6,000, and by up to 10¹⁰ or more, nearly all too low, as were all 7 at attractive centres.", "barriers": "Missed. The cross-sections' own had a value for only 11, which missed by 0.02 eV on average, or as much as their size. Of the 16 classical barriers on the curves, 8 were under 0.1 eV, and the rest were 0.12 to 2.3 eV. So a high barrier or a small cross-section here doesn't show that the real capture is slow."}, "known_error": "A random sample, of 69 levels of 25 defects, was repeated in HSE06 in a cell about twice as large, at one k-point. In gaps over 2 eV the levels moved by 0.3% of the gap on average, the relaxation energies by 1.5% of their mean and the barriers by 5% of theirs. In narrower gaps those were 1.3%, 7% and 27%, the last mostly in a few cases. Cross-sections typically moved under twofold, but at worst by over 10⁵ (in Ge). By the later, fuller set of those repeats, about one in nine distances between the minima, and one in seven Huang–Rhys factors, moved by 10% or more. Searching 26 crossings in all coordinates changed their barriers by about 20% of their mean, and lowered 5 by over 0.1 eV. In a small cell, VASP's HSE06 repeated 172 sums of the two relaxation energies to 0.3% of their mean in the wider gaps, and to 0.5% in the narrower. In one more it ended in another electronic state, and was 55% higher. A barrier that rests on an extended curve is rough. Searching 61 defects again, with three times the random moves, found a lower state at 7 of their 183 stable charges (4%).", "definitions": "Q is the mass-weighted distance along the straight line from the higher charge's minimum (x = 0) to the lower's (x = 1). A charge's relaxation energy is its energy at the other's structure above its own minimum. Its phonon energy is from the cell's curvature along Q about that minimum, and its Huang–Rhys factor counts the phonons in its relaxation. A barrier on the curves is the least classical energy at which the two states meet, with the carrier at its band's edge. Tunnelling or a crossing off the line can make a real activation energy far lower, and a repulsive centre's field adds to it. Marcus's is (released − λ)²/4λ, for the mean relaxation energy λ, where the two are within twofold. A capture is inverted if it releases more than the final charge's relaxation energy. Light's energies are vertical ones, between the level and that band's edge. They're given where they lie in the gap and both charges keep the carrier on the defect, and don't show that it glows. A width is at half height, for a Gaussian. It takes one vibration along the line for all those in the cell, and so is narrower than they would give wherever soft and stiff ones both take part. A cross-section is for direct capture by many phonons alone, into one final structure, and is the coefficient over √(3kT/m), with the density-of-states mass. It leaves out capture through excited or hydrogen-like states, other vibrations, Auger capture and light, so a real one can be far larger. The carrier is taken to be in its band, though many oxides trap holes by themselves. A host's atom between the sites, with an empty site beside it, has sometimes just swung aside by about 1 Å, with its bonds whole. A small v is a vacancy.", "notes_with_values_in_HSE06_unless_they_name_another_method": ["In this host HSE06 traps a hole with no defect, about 0.35 eV from its band's edge. So a defect binds one only by as much as its level is deeper than that.", "Some of these results are doubtful; see the notes after them."], "band_gap_eV": {"HSE06": 5.62, "DD-r²SCAN": 6.33, "HISS": 6.49, "r²SCAN": 4.47}, "level_above_valence_band_eV": {"HSE06": 0.61, "DD-r²SCAN": 0.97, "HISS": 1.06, "r²SCAN": -0.04}, "distance_between_the_minima_u½Å": {"HSE06": 2.92, "DD-r²SCAN": 3.04, "HISS": 3.2, "r²SCAN": 2.52}, "longest_move_of_an_atom_Å": {"HSE06": 0.24, "DD-r²SCAN": 0.19, "HISS": 0.16, "r²SCAN": 0.17}, "part_of_each_relaxation_energy_from_ions_beyond_the_cell_eV": 0.29, "states": [{"charge": 2, "net_spin_μB": 1, "structure_in_HSE06": "One F lies on a 3-fold site of O, with 2 Zr at 2.11 to 2.24 Å, 1 Ti at 2.45 Å and 4 O at 2.48 to 2.71 Å. One Ti lies on a 7-fold site of Hf, with 6 O at 1.88 to 2.11 Å and 1 F at 2.45 Å. Those two atoms are 2.45 Å apart.", "relaxation_is_a_rough_one_from_an_extended_curve_in": "HSE06, DD-r²SCAN and r²SCAN", "relaxation_energy_eV": {"HSE06": 1.16, "DD-r²SCAN": 1.23, "HISS": 1.36, "r²SCAN": 0.84}, "phonon_energy_meV": {"HSE06": 31, "DD-r²SCAN": 30, "HISS": 30, "r²SCAN": 28}, "Huang_Rhys_factor": {"HSE06": 32.0, "DD-r²SCAN": 35.0, "HISS": 40.0, "r²SCAN": 23.0}}, {"charge": 1, "net_spin_μB": 0, "structure_in_HSE06": "One F lies on a 3-fold site of O, with 2 Zr at 2.13 to 2.29 Å, 1 Ti at 2.32 Å and 4 O at 2.48 to 2.71 Å. One Ti lies on a 7-fold site of Hf, with 6 O at 1.85 to 2.24 Å and 1 F at 2.32 Å. Those two atoms are 2.32 Å apart.", "relaxation_energy_eV": {"HSE06": 1.56, "DD-r²SCAN": 1.45, "HISS": 1.48, "r²SCAN": 1.23}, "phonon_energy_meV": {"HSE06": 36, "DD-r²SCAN": 34, "HISS": 33, "r²SCAN": 36}, "Huang_Rhys_factor": {"HSE06": 39.0, "DD-r²SCAN": 38.0, "HISS": 40.0, "r²SCAN": 30.0}}], "electron_capture": {"reaction": "F_O–Ti_Hf(+2) + e⁻ → F_O–Ti_Hf(+1)", "centre": "attractive", "energy_released_eV": {"HSE06": 5.01, "DD-r²SCAN": 5.36, "HISS": 5.44, "r²SCAN": 4.51}, "barrier_on_the_curves_eV": {"HISS": "over 2.5"}, "Marcus's_barrier_eV": {"HSE06": 2.45, "DD-r²SCAN": "over 2.5", "HISS": "over 2.5", "r²SCAN": "over 2.5"}, "emitted_light_eV": {"HSE06": 3.45, "DD-r²SCAN": 3.91, "HISS": 3.95, "r²SCAN": 3.28}, "its_width_at_0_K_eV": {"HSE06": 0.64, "DD-r²SCAN": 0.59, "HISS": 0.58, "r²SCAN": 0.6}, "doubts_on_the_cross_section": "In HSE06 the capture releases over three times its relaxation energy, where one vibration gives far too little, and other routes usually take over. An attractive centre often captures much faster through its hydrogen-like states.", "direct_multiphonon_cross_section_at_300_K_cm²": {"HSE06": "under 1e-24", "DD-r²SCAN": "under 1e-24", "HISS": "under 1e-24", "r²SCAN": "under 1e-24"}, "in_HSE06": {"coupling_eV_per_u½Å": 0.0087, "coupling_taken_at": "F_O–Ti_Hf(+2)", "Sommerfeld_factor_at_300_K": 18.0}}, "hole_capture": {"reaction": "F_O–Ti_Hf(+1) + h⁺ → F_O–Ti_Hf(+2)", "centre": "repulsive", "energy_released_eV": {"HSE06": 0.61, "DD-r²SCAN": 0.97, "HISS": 1.06, "r²SCAN": -0.04}, "barrier_rests_on_an_extended_curve_in": "HSE06, DD-r²SCAN and r²SCAN", "barrier_on_the_curves_eV": {"HSE06": 0.08, "DD-r²SCAN": 0.02, "HISS": 0.02}, "Marcus's_barrier_eV": {"HSE06": 0.1, "DD-r²SCAN": 0.03, "HISS": 0.02, "r²SCAN": 0.28}, "absorbed_light_that_frees_the_carrier_eV": {"HSE06": 2.17, "DD-r²SCAN": 2.42, "HISS": 2.54, "r²SCAN": 1.19}, "direct_multiphonon_cross_section_at_300_K_cm²": {"HSE06": 4e-17, "DD-r²SCAN": 4e-16, "HISS": 3.6e-16, "r²SCAN": 2.1e-20}, "its_range_among_the_hybrids_in_decades": 1.0, "in_HSE06": {"coupling_eV_per_u½Å": 0.039, "coupling_taken_at": "F_O–Ti_Hf(+2)", "Sommerfeld_factor_at_300_K": 0.016, "coefficient_at_300_K_cm³_per_s": 2.9e-10, "cross_section_cm²": {"150 K": 5.5e-18, "450 K": 1.1e-16}, "its_activation_energy_near_300_K_eV": 0.07}}, "agreement_between_methods": {"the_level_lies": {"in the gap's lower half": "HSE06, DD-r²SCAN and HISS", "outside the gap": "r²SCAN"}, "the_lower_barrier_on_the_curves_is": {"the hole's": "HSE06, DD-r²SCAN, HISS and r²SCAN"}, "the_electron's_capture_is": {"inverted": "HSE06, DD-r²SCAN, HISS and r²SCAN"}, "the_hole's_capture_is": {"not inverted": "HSE06, DD-r²SCAN, HISS and r²SCAN"}, "range_of_λ_among_the_hybrids_as_percent_of_its_mean": 6}, "atoms_in_HSE06": {"orbital_that_takes_the_carrier": "By Löwdin's projections at x = 0.5 and one k-point, which can make like atoms differ, it has 49% on O5 (mostly p) and 30% on O1 (mostly p), and 3% on the half of the atoms that is furthest from the defect.", "bonds_and_near_distances_that_change_most_Å_from_+2_to_+1": ["O1–O5 2.22 → 2.57", "O1–Hf2 2.536 → 2.240", "Zr3–O5 2.351 → 2.157", "O6–Ti1 2.108 → 2.244", "F1–Ti1 2.447 → 2.325", "O5–Hf1 2.162 → 2.055", "Zr3–O12 2.220 → 2.313"], "columns": "atom | place at x = 0, in Å from the defect's middle | move to x = 1, in Å | moments at x = 0 and 1, in μB | Bader charges likewise", "nearest_atoms": ["F1 | 0.27 0.62 1.02 | 0.00 0.02 -0.09 | 0.00 0.00 | -0.81 -0.82", "Ti1 | -0.27 -0.62 -1.02 | -0.01 0.17 -0.03 | -0.03 0.00 | 2.42 2.43", "O1 | -0.84 1.06 -1.60 | -0.23 0.07 0.03 | 0.38 0.00 | -1.06 -1.27", "O2 | 0.77 -1.73 -2.18 | -0.03 0.03 0.02 | 0.00 0.00 | -1.31 -1.32", "O3 | -1.50 -1.34 0.28 | 0.01 0.04 -0.02 | 0.00 0.00 | -1.32 -1.33", "O4 | -1.77 -1.38 -2.17 | -0.02 0.02 -0.02 | 0.00 0.00 | -1.34 -1.35", "O5 | 1.33 0.63 -1.52 | 0.11 -0.03 -0.06 | 0.55 0.00 | -1.00 -1.34", "O6 | 1.03 -1.63 0.31 | 0.01 0.00 0.02 | 0.00 0.00 | -1.36 -1.36", "Zr1 | -0.61 2.42 1.69 | 0.00 0.00 0.00 | 0.00 0.00 | 2.77 2.76", "Zr2 | 2.15 -0.41 1.67 | 0.00 -0.01 -0.01 | 0.00 0.00 | 2.76 2.75", "O7 | -2.28 1.33 0.90 | -0.02 0.01 0.03 | 0.00 0.00 | -1.36 -1.36", "O8 | 1.51 0.65 3.42 | -0.02 0.01 -0.03 | 0.00 0.00 | -1.37 -1.38", "O9 | 2.89 1.30 0.88 | 0.00 -0.01 0.01 | 0.01 0.00 | -1.36 -1.36", "Hf1 | 2.42 2.38 -0.89 | -0.03 -0.09 -0.03 | 0.00 0.00 | 2.79 2.78", "Zr3 | 2.09 -0.40 -3.50 | -0.02 0.04 0.09 | 0.01 0.00 | 2.74 2.75", "O10 | -3.66 0.64 -1.63 | -0.08 -0.01 -0.01 | 0.01 0.00 | -1.37 -1.37", "Hf2 | -2.90 2.33 -0.84 | 0.04 -0.05 -0.03 | 0.01 0.00 | 2.78 2.78", "O11 | 4.04 1.26 -1.66 | 0.07 0.01 0.00 | 0.02 0.00 | -1.37 -1.38", "O12 | 3.67 -1.37 -4.72 | 0.02 -0.01 0.00 | 0.00 0.00 | -1.38 -1.39"]}, "curves_in_HSE06": {"columns": "x | Q in u½Å | the cell's energy in eV above its own minimum, of F_O–Ti_Hf(+2) | of F_O–Ti_Hf(+1). Brackets mark a point that the curve leaves out, as one charge's electrons are changing their state there or before it, and a dash one that wasn't obtained.", "points": ["-1.48 | -4.32 | 2.623 | (7.624)", "-1.12 | -3.28 | 1.424 | 5.740", "-0.76 | -2.22 | 0.620 | 3.954", "-0.39 | -1.14 | 0.154 | 2.453", "0.00 | 0.00 | 0.000 | 1.271", "0.25 | 0.73 | 0.059 | 0.718", "0.50 | 1.46 | 0.228 | 0.322", "0.75 | 2.19 | 0.491 | 0.082", "1.00 | 2.92 | (0.799) | 0.000", "1.33 | 3.88 | (0.960) | 0.149", "1.66 | 4.83 | – | 0.617", "1.97 | 5.76 | – | 1.425", "2.28 | 6.66 | – | 2.635"]}, "host_crystal": {"primitive_cell_Å": ["0.0000 5.0511 0.0000", "-0.0077 0.0000 5.0781", "5.2654 0.0000 -0.0080"], "supercell_matrix": [[-2, 1, -1], [1, -2, -1], [-1, -2, 1]], "nearest_image_Å": 12.5, "means_over_directions_in_r²SCAN": {"optical_permittivity": 4.88, "static_permittivity": 23.6, "mean_longitudinal_optical_phonon_meV": 83}, "masses_of_one_band_and_valley_in_HSE06": {"electron": {"density_of_states": 1.8, "harmonic_mean": 1.8}, "hole": {"density_of_states": 2.5, "harmonic_mean": 1.7}}}, "notes_on_the_results": {"notes_with_values_in_HSE06_unless_they_name_another_method": ["This F_O–Ti_Hf(+1) lies 0.06 eV above the lowest that was found at that charge, which lies on site 2 of O's 4 kinds (2 Hf and 1 Zr at a mean 2.11 Å in the crystal). The level between the two charges' lowest states, which needs a change of site, is at 0.55 eV from the valence band's edge.", "In r²SCAN the level lies outside the gap, so one of the two charges would give up its carrier to a band.", "With no defect, this host traps two holes in HSE06 as an O–O bond, and this level is little deeper than that, if at all. "]}, "run_times": ["HSE06 relaxation and search for lower electronic states in our DFT code, 3 runs (144 atoms): 29 to 32 s each on one H100.", "HSE06 in our DFT code: both charges' relaxations, the points of both curves, and the searches for lower electronic states (144 atoms): 224 s on one H100.", "HSE06 relaxation of the perfect supercell, and band edges in the primitive cell, in our DFT code (144 atoms): 24 s on one H200.", "HSE06 electron–phonon couplings with the band edges in our DFT code (144 atoms): 140 s on one H100.", "DD-r²SCAN in our DFT code: both charges' relaxations, the points of both curves, and the searches for lower electronic states (144 atoms): 304 s on one H100.", "DD-r²SCAN relaxation of the perfect supercell, and band edges in the primitive cell, in our DFT code (144 atoms): 31 s on one H200.", "HISS in our DFT code: both charges' relaxations, the points of both curves, and the searches for lower electronic states (144 atoms): 288 s on one H100.", "HISS relaxation of the perfect supercell, and band edges in the primitive cell, in our DFT code (144 atoms): 34 s on one H200.", "r²SCAN in our DFT code: both charges' relaxations, the points of both curves, and the searches for lower electronic states (144 atoms): 1,031 s on 32 vCPUs (Intel Xeon 6975P-C).", "r²SCAN relaxation of the perfect supercell, and band edges in the primitive cell, in our DFT code (144 atoms): 30 s on 32 vCPUs (AMD EPYC)."]}